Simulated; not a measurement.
{"formula": "CsAgNpSe3", "space_group": "Cmcm", "property": "Mössbauer parameters", "of": {"nucleus": "237Np"}, "method": {"name": "r²SCAN+rVV10", "program": "dft", "known_error": "In our tests its isomer shifts missed 6 measured ones by 6 mm/s on average, of a range of 92."}, "notes": ["The parameters are for atoms at rest. They are calculated with harder PAW data than usual. Velocities are for the γ ray of 59.54 keV. The coupling is eQVzz, for the ground level's tabulated quadrupole moment Q of +3886 mb (Stone, IAEA, INDC(NDS)-0833, 2021).", "The isomer shift is against NpAl₂, from the density at the nucleus by a straight line that is fitted to the measured shifts of 6 sites. So few sites, of which only one is in a metal, make the known error itself unsure. The one of Np(VI) was missed by 16 mm/s when it was left out of the fit. We haven't compared this nucleus's calculated couplings with measured ones.", "Spin–orbit coupling is left out, which can move the gradients at and beside Np. In our tests it moved some heavy elements' by next to nothing, and Bi's in Bi₂Se₃ by over half.", "The gradients are those of the magnetic state, whose order, uneven filling of the orbitals or slight distortion can give a site a gradient or an asymmetry that the structure's symmetry forbids.", "The remaining notes are on the crystal's structure and ground state.", "A partly filled 5f shell has several states in r²SCAN, and a calculation can end in one that is up to 0.1 eV per atom above the lowest, with another gap and another ranking of the magnetic orders.", "The ground state's moments on neptunium are the spins alone, without the orbital moments that spin–orbit coupling brings. The real moments on neptunium, and their order, may be quite different, or they may vanish.", "r²SCAN puts the filled 5f levels of neptunium too high and the empty ones too low, so the real gap may be much wider than r²SCAN's.", "With spin–orbit coupling a gap in r²SCAN+rVV10 is usually too narrow, so it needn't be nearer the real one than the gap without.", "r²SCAN+rVV10 can choose the wrong magnetic order, or give one to a crystal that really has none."], "caution": "The crystal's structure or ground state is in some doubt; see the notes after the results.", "structure": {"cell": {"a": 4.237, "b": 15.598, "c": 10.841}, "sites": [["Cs", "4c", 0, 0.255, 0.25], ["Ag", "4c", 0, 0.5421, 0.25], ["Np", "4a", 0, 0, 0], ["Se", "4c", 0, 0.9409, 0.25], ["Se", "8f", 0, 0.3795, 0.5395]], "relaxed_in": "r²SCAN+rVV10", "starting_structure": "a guess, made by putting other elements into another crystal's structure, and relaxing or resizing it with learned potentials"}, "values": {"sites": {"Np": {"isomer_shift_mm_per_s": 4, "quadrupole_coupling_mm_per_s": null}}}, "ground_state": {"method": "r²SCAN+rVV10", "program": "dft", "energy_above_hull_meV_per_atom": 0, "magnetic_order": "ferromagnetic", "kind_of_order_is_decided_in_this_method": false}, "notes_on_the_results": {"notes": ["At Np the calculation gives a quadrupole coupling eQVzz of ±20.34 mm/s, from Vzz = ±10.4 and η = 0.98, with Vzz in 10²¹ V/m².", "No quadrupole coupling is given as a value, since the f shell may be partly filled, and this calculation can't be relied on for which of its orbitals are filled.", "No hyperfine field is given, since at Np it usually comes mostly from the 5f electrons' orbital moment, which needs spin–orbit coupling.", "The remaining notes are on the crystal's structure and ground state.", "The magnetic order is undecided, since the states that were compared may fill their orbitals differently."]}, "run_times": {"this_property": ["r²SCAN+rVV10 single point with electric field gradients (12 atoms, 288 k-points, spin-polarised, 800 eV cutoff): 40 min on 32 vCPUs (Intel Xeon)."]}}